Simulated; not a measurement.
{"material": "amorphous Si₅₆B₃₄Mg₁₀ oxide", "family": "silicate glasses and oxynitrides", "design": {"base": "Si", "second": "B", "second_percent": 34, "third": "Mg", "third_percent": 10, "fourth": null, "fourth_percent": 0, "nitrogen": 0}, "nominal_atomic_percent": {"B": 12.45, "Mg": 3.66, "O": 63.37, "Si": 20.51}, "method": "One cell of this glass, which learned potentials quenched from the melt and DFT then relaxed. One cell's values scatter about the glass's. Springs kept the hot anions from pairing. So fast a quench leaves more disorder than a real glass has, and the composition may really crystallise or unmix. VASP then calculated the cells in r²SCAN+rVV10 at one k-point, without spin. A cell counts as relaxed if no force is over 0.15 eV/Å. A learned potential proposes how the ions follow a strain or a field, and directions in which it slides are pinned. That can leave one cell's modulus a fifth too high. The moduli are Voigt's averages, an upper bound. Neighbours are counted within 1.32 times the cation's usual distance to its three nearest anions, and their means are over the cations. The mean bond length averages each kind of bond's median. The formation energy is from the elements' crystals and molecules, whose runs had their own cutoff and k-meshes, with no correction. The electrons' responses are plain r²SCAN's. The spectrum is of independent electrons on a finer mesh, with the empty bands raised by HSE06's shift. Tauc's line is fitted where α is 30,000 to 200,000 per cm, and no gap is given where it ends well below the cells' lowest transitions. The index is at 633 nm, from ε∞ in a finite field, with that spectrum's dispersion.", "check_against_measurements": {"summary": "Against measurements on dense films and bulk glasses of oxides and oxynitrides, this method's mean error, and its root-mean-square error in a change, were: density 1% low and 5% (45 cases); Young's modulus 18% low and 21% (29 cases); index 1% high and 3% (34 cases); dielectric constant κ 3% low and 37% (76 cases); Tauc gap 13% low and 23% (31 cases, and 1 with no value). Over amorphous materials of all sorts, they were 1% high and 2% for 50 bond lengths, and 1% high and 13% for 53 coordination numbers. No formation energy or thermal conductivity was compared.", "properties": {"density": {"bar": "met", "least_change_taken_as_resolved": "12%"}, "Young's modulus": {"bar": "missed, with an error in a change of 21% (23% among films), against a bar of 11% and 64% for predicting no change", "least_change_taken_as_resolved": "26%"}, "refractive index": {"bar": "missed, with an error in a change of 4.1% among films, against a bar of 3.5% and 19% for predicting no change", "least_change_taken_as_resolved": "7%"}, "dielectric constant κ": {"bar": "missed, with an error in a change of 37% (45% among films), against a bar of 15% and 90% for predicting no change", "least_change_taken_as_resolved": "57%"}, "Tauc gap": {"bar": "missed, with an error in a change of 23%, against a bar of 9% and 39% for predicting no change", "least_change_taken_as_resolved": "26%"}, "mean bond length": {"bar": "missed, with an error in a change of 2.7% among films, against a bar of 2% and 22% for predicting no change", "least_change_taken_as_resolved": "4%"}, "mean coordination number": {"bar": "missed, with an error in a change of 13% (15% among films), against a bar of 10% and 69% for predicting no change", "least_change_taken_as_resolved": "17%"}}}, "caution": "Some of these results are doubtful; see the notes after them.", "atoms_in_the_cell": {"B": 12, "Mg": 3, "O": 61, "Si": 20}, "density_g_per_cm3": 2.096, "youngs_modulus_gpa": 52.509, "mean_coordination": 3.629, "mean_bond_length_angstrom": 1.57, "formation_energy_ev_per_atom": -2.813, "bulk_modulus_gpa": 32.554, "shear_modulus_gpa": 21.325, "failures": [], "structure_from_the_learned_potential": {"cubic_cell_side_angstrom": 11.139, "positions_angstrom": {"B": [[10.744, 1.292, 4.873], [5.515, 10.435, 10.192], [5.385, 3.969, 3.743], [2.505, 8.255, 0.241], [3.95, 9.252, 2.174], [8.776, 4.666, 8.364], [6.702, 1.357, 9.936], [7.146, 2.628, 4.853], [5.363, 0.672, 7.412], [9.945, 8.716, 7.114], [4.681, 1.326, 0.063], [2.67, 7.81, 8.897]], "Mg": [[2.839, 10.027, 7.4], [4.008, 7.396, 6.21], [0.028, 3.741, 6.971]], "O": [[5.581, 6.875, 5.478], [8.039, 4.842, 7.26], [0.125, 3.528, 1.914], [2.144, 2.159, 2.917], [0.454, 11.047, 9.889], [4.498, 4.491, 7.774], [3.305, 9.08, 5.712], [2.53, 0.295, 5.126], [6.626, 11.135, 9.76], [5.369, 2.05, 7.651], [1.394, 4.279, 8.103], [7.703, 2.058, 9.339], [10.035, 0.271, 5.4], [9.996, 7.913, 1.563], [7.72, 10.05, 4.861], [6.938, 7.448, 3.23], [7.769, 9.357, 1.647], [3.139, 9.814, 3.124], [9.814, 9.854, 3.282], [7.05, 1.344, 4.41], [10.078, 1.123, 8.136], [8.862, 5.574, 9.359], [5.089, 10.76, 4.652], [10.225, 4.806, 5.789], [10.733, 1.56, 3.559], [4.549, 11.118, 10.91], [1.929, 8.72, 8.339], [2.613, 4.313, 1.565], [3.5, 8.613, 1.075], [9.457, 7.607, 7.728], [5.572, 5.258, 3.397], [4.555, 3.148, 3.045], [4.326, 11.069, 7.747], [6.25, 7.42, 0.677], [9.879, 1.717, 10.657], [1.119, 3.689, 10.668], [1.401, 0.334, 7.448], [2.99, 2.473, 6.557], [0.519, 2.022, 5.711], [10.504, 9.714, 7.864], [2.903, 7.632, 10.23], [7.877, 5.667, 4.757], [3.219, 5.07, 9.939], [0.613, 0.997, 1.203], [1.199, 8.424, 0.571], [5.297, 9.291, 2.351], [8.341, 3.091, 5.289], [3.784, 1.948, 0.868], [3.151, 2.641, 9.138], [9.846, 8.835, 5.758], [6.496, 0.202, 6.767], [9.872, 10.427, 0.666], [5.423, 9.094, 9.957], [9.62, 3.533, 8.496], [5.778, 2.01, 10.713], [7.759, 7.917, 9.722], [10.397, 7.463, 10.18], [3.466, 6.917, 8.054], [6.059, 3.461, 4.824], [0.515, 5.927, 0.873], [5.568, 6.41, 9.477]], "Si": [[1.934, 1.323, 6.203], [9.112, 7.174, 9.252], [6.233, 7.701, 10.227], [9.371, 9.389, 1.8], [8.662, 4.662, 5.727], [9.335, 10.035, 4.803], [0.607, 2.064, 2.412], [0.036, 11.077, 8.327], [6.569, 0.003, 5.17], [3.566, 10.248, 4.631], [4.257, 5.685, 8.872], [10.783, 0.461, 0.05], [11.09, 7.396, 0.496], [3.315, 2.925, 2.071], [6.555, 8.342, 1.976], [9.299, 2.082, 9.192], [4.018, 2.912, 7.782], [1.087, 4.432, 0.969], [2.143, 3.922, 9.441], [6.472, 6.324, 4.301]]}}, "structure_relaxed_by_dft": {"cubic_cell_side_angstrom": 11.13, "positions_angstrom": {"B": [[10.721, 1.294, 4.878], [5.488, 10.43, 10.159], [5.379, 3.968, 3.758], [2.491, 8.257, 0.24], [3.941, 9.262, 2.159], [8.768, 4.665, 8.362], [6.684, 1.366, 9.912], [7.151, 2.627, 4.862], [5.378, 0.642, 7.412], [9.94, 8.705, 7.104], [4.661, 1.332, 0.057], [2.652, 7.794, 8.883]], "Mg": [[2.846, 10.023, 7.386], [4.015, 7.405, 6.214], [0.031, 3.729, 6.964]], "O": [[5.592, 6.878, 5.487], [8.028, 4.843, 7.257], [0.118, 3.527, 1.917], [2.14, 2.16, 2.934], [0.469, 11.036, 9.883], [4.507, 4.478, 7.77], [3.31, 9.081, 5.698], [2.513, 0.297, 5.118], [6.601, 0.003, 9.724], [5.373, 2.025, 7.652], [1.398, 4.266, 8.099], [7.698, 2.058, 9.321], [10.008, 0.271, 5.397], [9.968, 7.896, 1.558], [7.709, 10.035, 4.825], [6.945, 7.443, 3.229], [7.76, 9.365, 1.656], [3.121, 9.825, 3.107], [9.83, 9.843, 3.275], [7.05, 1.347, 4.401], [10.081, 1.123, 8.13], [8.856, 5.573, 9.357], [5.073, 10.779, 4.632], [10.227, 4.818, 5.796], [10.719, 1.574, 3.567], [4.524, 11.111, 10.886], [1.927, 8.711, 8.311], [2.606, 4.313, 1.579], [3.499, 8.639, 1.047], [9.449, 7.597, 7.721], [5.561, 5.262, 3.412], [4.544, 3.149, 3.067], [4.353, 11.019, 7.77], [6.245, 7.424, 0.68], [9.87, 1.708, 10.649], [1.132, 3.666, 10.666], [1.409, 0.335, 7.445], [3.0, 2.464, 6.549], [0.506, 2.025, 5.723], [10.503, 9.703, 7.852], [2.863, 7.613, 10.218], [7.877, 5.651, 4.749], [3.228, 5.053, 9.935], [0.619, 0.998, 1.207], [1.188, 8.418, 0.594], [5.287, 9.278, 2.363], [8.348, 3.083, 5.305], [3.774, 1.953, 0.874], [3.154, 2.622, 9.131], [9.837, 8.826, 5.747], [6.504, 0.186, 6.744], [9.875, 10.41, 0.661], [5.406, 9.083, 9.932], [9.617, 3.531, 8.489], [5.756, 2.018, 10.687], [7.757, 7.919, 9.723], [10.396, 7.468, 10.166], [3.458, 6.897, 8.046], [6.063, 3.464, 4.84], [0.509, 5.917, 0.855], [5.567, 6.412, 9.467]], "Si": [[1.927, 1.328, 6.196], [9.105, 7.173, 9.247], [6.227, 7.705, 10.221], [9.362, 9.381, 1.797], [8.663, 4.662, 5.729], [9.325, 10.022, 4.79], [0.606, 2.064, 2.418], [0.043, 11.062, 8.322], [6.564, 0.001, 5.145], [3.555, 10.25, 4.614], [4.261, 5.674, 8.866], [10.782, 0.459, 0.051], [11.073, 7.389, 0.497], [3.314, 2.924, 2.082], [6.549, 8.342, 1.982], [9.292, 2.082, 9.182], [4.028, 2.897, 7.776], [1.086, 4.425, 0.97], [2.15, 3.905, 9.437], [6.477, 6.324, 4.305]]}}, "notes_on_the_results": {"known_limit": "Over the 6 cells of amorphous Si₅₆B₃₄Mg₁₀ oxide, 4 of the 72 B atoms have only two neighbours. The learned potential's fast quench often leaves such atoms, so boron's coordination here, and the properties that depend on it, needn't be a real glass's."}, "run_times": ["melt and quench on the learned potential PET-MAD-S 1.6 (with VASP's single points, to correct its pressure), 6 runs (96 to 98 atoms): 7,489 to 9,082 s each on 4 vCPUs (AMD EPYC).", "r²SCAN+rVV10 relaxation in VASP, 6 runs (96 to 98 atoms): 270 to 369 s each on 16 vCPUs (AMD EPYC, Intel Xeon).", "r²SCAN response to a field in VASP, 4 runs (96 to 98 atoms): 1,292 to 2,083 s each on 16 vCPUs (AMD EPYC).", "r²SCAN response to a field in VASP (again, by damped steps, as the Born charges had missed their sum rule), 2 runs (96 to 98 atoms): 1,346 to 1,500 s each on 16 vCPUs (AMD EPYC).", "r²SCAN+rVV10 force constants in VASP, 4 runs (96 to 98 atoms): 392 to 869 s each on 16 vCPUs (AMD EPYC, Intel Xeon).", "r²SCAN+rVV10 elastic constants in VASP, 5 runs (96 to 98 atoms): 855 to 1,111 s each on 16 vCPUs (AMD EPYC, Intel Xeon).", "HSE06 levels in VASP, 4 runs (96 to 98 atoms): 127 to 220 s each on 16 vCPUs (AMD EPYC).", "r²SCAN optical spectrum in VASP, 4 runs (96 to 98 atoms): 481 to 703 s each on 16 vCPUs (AMD EPYC, Intel Xeon).", "r²SCAN+rVV10 elastic constants in VASP, with no result: 810 s on 16 vCPUs (AMD EPYC)."]}